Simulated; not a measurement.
{"formula": "RbYbI3", "space_group": "Pnma", "property": "band gap", "method": {"name": "HSE06, without phonons or spin–orbit coupling, but for the values that name the coupling", "program": "dft", "known_error": "In our tests on two compounds of divalent ytterbium, HSE06's gap without spin–orbit coupling was 0.3 and 0.85 eV narrower than the measured one."}, "notes": ["The change that spin–orbit coupling makes to the gap is from HSE06 made self-consistent with it.", "HSE06 puts ytterbium's filled 4f levels too high, so a gap that starts from them is too narrow, and far too narrow with the coupling.", "The remaining notes are on the crystal's structure and ground state.", "r²SCAN binds trivalent Yb too weakly, by about 0.6 eV for each Yb atom beyond its usual error, and divalent YbCl₂ by 0.4, in our tests against measurement.", "r²SCAN puts ytterbium's filled 4f states too high, so the real gap may be much wider than r²SCAN's.", "The ground state's band edges weren't searched for again with spin–orbit coupling, so its gap with that may be too wide. The ground state's two gaps alone don't show whether spin–orbit coupling has inverted the bands."], "structure": {"cell": {"a": 10.351, "b": 4.579, "c": 16.996}, "sites": [["Rb", "4c", 0.0688, 0.25, 0.1756], ["Yb", "4c", 0.3359, 0.25, 0.9441], ["I", "4c", 0.2075, 0.25, 0.7837], ["I", "4c", 0.3369, 0.25, 0.5095], ["I", "4c", 0.4748, 0.25, 0.1078]], "relaxed_in": "r²SCAN+rVV10", "starting_structure": "a calculated one from the Materials Project"}, "values": {"band_gap_eV": 3.13, "gap_type": "direct", "valence_top_at": "Γ", "conduction_bottom_at": "Γ", "least_direct_gap_eV": 3.13, "band_gap_with_spin_orbit_eV": 2.53, "least_direct_gap_with_spin_orbit_eV": 2.53}, "ground_state": {"method": "r²SCAN+rVV10", "program": "dft", "energy_above_hull_meV_per_atom": 0, "band_gap_eV": 0.88, "band_gap_with_spin_orbit_eV": 0.36, "magnetic_order": "none"}, "run_times": {"this_property": ["HSE06 single point with band energies, 2 runs (20 atoms): 6.3 min (12 k-points, bands at 5 k-points) and 6.9 min (10 k-points, bands at 6 k-points) on 32 vCPUs.", "HSE06+SOC single point (20 atoms, 12 k-points): 2.5 h on 32 vCPUs (AMD EPYC).", "Together these used 89 vCPU-hours."]}}